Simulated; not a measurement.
{"formula": "MgPt3Zn2", "space_group": "Cmmm", "property": "electric field gradients and quadrupole couplings", "method": {"name": "r²SCAN", "program": "dft", "known_error": "These runs use's own PAW data, which differ from the ground state's."}, "notes": ["The gradients are for atoms at rest. Vzz is the tensor's principal value of largest size. A coupling is the size of eQVzz/h, for the isotope's tabulated quadrupole moment Q (Stone, IAEA, INDC(NDS)-0833, 2021). A site's number counts its element's sites in the structure's order.", "Spin–orbit coupling is left out, which can move the gradients at and beside Pt. In our tests it moved some heavy elements' by next to nothing, and Bi's in Bi₂Se₃ by over half."], "caution": "Some of these results are doubtful; see the notes after them.", "values": {"sites": {"Mg": {"Vzz_1e21_V_per_m2": -0.77, "asymmetry": 0.08, "isotope": "25Mg", "quadrupole_coupling_size_MHz": 3.69, "highest_NQR_line_MHz": 1.11}, "Pt1": {"Vzz_1e21_V_per_m2": 19.6, "asymmetry": 0.03, "Vzz_axis": "along c"}, "Pt2": {"Vzz_1e21_V_per_m2": 20.4, "asymmetry": 0.03, "Vzz_axis": "along c"}, "Zn1": {"Vzz_1e21_V_per_m2": -2.05, "asymmetry": 0.2, "isotope": "67Zn", "quadrupole_coupling_size_MHz": 6.05, "highest_NQR_line_MHz": 1.8}, "Zn2": {"Vzz_1e21_V_per_m2": -1.99, "asymmetry": 0.33, "isotope": "67Zn", "quadrupole_coupling_size_MHz": 5.87, "highest_NQR_line_MHz": 1.72}, "Zn3": {"Vzz_1e21_V_per_m2": -2.4, "asymmetry": 0.16, "isotope": "67Zn", "quadrupole_coupling_size_MHz": 7.07, "highest_NQR_line_MHz": 2.11}}}, "structure": {"cell": {"a": 4.077, "b": 12.229, "c": 7.007}, "sites": [["Mg", "4i", 0, 0.1639, 0], ["Pt", "4k", 0, 0, 0.2591], ["Pt", "8n", 0, 0.3343, 0.2577], ["Zn", "2b", 0.5, 0, 0], ["Zn", "2c", 0.5, 0, 0.5], ["Zn", "4j", 0, 0.1681, 0.5]], "relaxed_in": "r²SCAN", "starting_structure": "a calculated one from the Alexandria database"}, "ground_state": {"method": "r²SCAN", "program": "dft", "energy_above_hull_meV_per_atom": 2, "magnetic_order": "none"}, "notes_on_the_results": {"notes": ["By Löwdin's projections in the DFT code, Pt1's d orbitals hold 9.33 electrons, and dxy + dx²−y² − (dxz + dyz)/2 − dz² is −0.07, with z along the axis of Vzz; Pt2's d orbitals hold 9.35 electrons, and dxy + dx²−y² − (dxz + dyz)/2 − dz² is −0.07, with z along the axis of Vzz. These counts move charge from anions to cations, so they compare only between sites with like neighbours, and to about 0.03 electron. A positive imbalance makes Vzz more positive, but uneven p orbitals, which aren't counted, often outweigh it.", "The gradient at Pt1 and Pt2 is what is left of large parts that cancel.", "At Mg, Zn1, Zn2 and Zn3, a coarser mesh of k-points may change the gradient by up to a quarter, or by 0.04 × 10²¹ V/m² where it is small.", "We haven't compared a gradient at Pt1 and Pt2 with measurement, so the known error doesn't cover it."]}, "run_times": {"this_property": ["r²SCAN single point with electric field gradients (12 atoms, 1,120 k-points): 52 s on 4 vCPUs (Intel Xeon).", "r²SCAN single point with electric field gradients on a coarser k-mesh as a check (12 atoms, 480 k-points): 56 s on 4 vCPUs (Intel Xeon).", "r²SCAN single point (12 atoms, 480 k-points): 75 s on 4 vCPUs (Intel Xeon).", "Together these used 12 vCPU-minutes."]}}